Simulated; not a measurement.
{"formula": "Ta2Mn21C6", "space_group": "Fmm2", "property": "orbital make-up of the electronic states", "method": {"name": "r²SCAN, with Löwdin's projections of the states", "program": "our DFT code", "known_error": "In our tests on 61 crystals, our DFT code and VASP agreed within 0.05 eV on a centre and 1 point on a share nine times in ten, but another choice of orbitals often changes a share by 10 to 60% of itself, and typically moves a centre by 0.1 eV, or by 0.3 for an early metal's d and 0.7 for a metal's p."}, "notes": ["Our DFT code projects the states on free atoms' orbitals, made orthogonal by Löwdin's method, and our own script averages over energy, so counts and shares are approximate.", "A shell's centre is the mean energy of the middle 80% of its filled states, over all its element's atoms, and its marks are the means around their 10% and 90% points. Its count includes its share of the bonds, so a formally empty shell has one too.", "Energies are from the Fermi level, and states are counted down to −12 eV, or −17 for Ta 5d and C 2p. A shell may have gaps between its marks, so its centre is a mean and needn't be a level. Weight in a distant band can pull a mark far out, and the centre too.", "Densities of states are of both spins, and are converged to about 5%, except beside narrow peaks and in dips. Those at the Fermi level are averaged over about 0.1 eV, so beside a steep edge they take in its tail.", "The rest of the states lies in shells that aren't named, such as most elements' outer s, or in no orbital, as between the atoms. Most metals' empty p shells aren't projected on, so their neighbours' counts and shares take in part of that weight.", "These states are calculated without spin–orbit coupling, which would split Ta 5d.", "The remaining notes are on the crystal's structure and ground state.", "r²SCAN can give a metal moments that are too large, or that the real one lacks, and can choose the wrong order.", "r²SCAN's large moments on Mn made several metals' volumes over 5% too large in our tests."], "caution": "The crystal's structure or ground state is in some doubt; see the notes after the results.", "values": {"filled_shells": {"Ta 5d": {"electrons_per_atom": 4.1, "centre_eV": -2.57, "lower_mark_eV": -4.7, "upper_mark_eV": -1.0}, "Mn 3d": {"electrons_per_atom": 5.7, "centre_eV": -2.59, "lower_mark_eV": -5.0, "upper_mark_eV": -0.7}, "C 2p": {"electrons_per_atom": 3.5, "centre_eV": -5.18, "lower_mark_eV": -6.9, "upper_mark_eV": -2.5}}, "states_at_the_fermi_level_per_eV_per_atom": 0.5, "mean_states_per_eV_per_atom_in_ranges_from_the_fermi_level": {"−1.5 to 0 eV": 0.89, "−0.3 to 0 eV": 0.55, "0 to 0.3 eV": 0.69, "0 to 1.5 eV": 0.78}, "shares_at_the_fermi_level_percent": {"Mn 3d": 84, "C 2p": 4, "Ta 5d": 4, "the rest": 8}, "states_at_the_fermi_level_per_eV_per_atom_of_its_element": {"Ta 5d": 0.29, "Mn 3d": 0.58, "C 2p": 0.097}}, "structure": {"cell": {"a": 10.674, "b": 10.841, "c": 10.812}, "sites": [["Ta", "8b", 0.25, 0.25, 0], ["Mn", "4a", 0, 0, 0.2386], ["Mn", "8c", 0, 0.1732, 0.4178], ["Mn", "8c", 0, 0.1766, 0.0734], ["Mn", "8d", 0.1613, 0, 0.4184], ["Mn", "8d", 0.1681, 0, 0.0748], ["Mn", "16e", 0.1159, 0.1109, 0.6341], ["Mn", "16e", 0.1167, 0.1116, 0.858], ["Mn", "16e", 0.1662, 0.1701, 0.2513], ["C", "4a", 0, 0, 0.539], ["C", "4a", 0, 0, 0.9602], ["C", "8c", 0, 0.2132, 0.7388], ["C", "8d", 0.2262, 0, 0.7464]], "relaxed_in": "r²SCAN", "starting_structure": "a calculated one from the Alexandria database"}, "ground_state": {"method": "r²SCAN", "program": "our DFT code", "energy_above_hull_meV_per_atom": 140, "magnetic_order": "ferrimagnetic", "kind_of_order_is_decided_in_this_method": false}, "notes_on_the_results": {"notes": ["Within 1.5 eV of the Fermi level the density of states, per eV and atom and averaged over about 0.1 eV, is highest (1.30) at the lower end of that range. Within 1.5 eV of the Fermi level it is lowest (0.49) at −0.05 eV.", "The remaining notes are on the crystal's structure and ground state.", "The crystal's relaxation began in space group Fm-3m with 29 atoms in the primitive cell, and didn't keep that symmetry.", "The magnetic order is undecided, since the runs disagree on how the lowest states rank."]}, "run_times": {"this_property": ["Our DFT code, r²SCAN single point with density of states (29 atoms, 7×7×7 k-mesh, 12×12×12 k-mesh for the density of states, spin-polarised): 14 min on 16 vCPUs (Intel Xeon)."]}}